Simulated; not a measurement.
{"formula": "YCo2B2", "space_group": "P-1", "property": "Bader charges", "method": {"name": "r²SCAN, with Bader's analysis of the density", "program": "our DFT code", "known_error": "In our tests on over 100 crystals, our DFT code's and VASP's mean charges of an element differed by 0.01 e in the median, and by about 0.3 e at most, in perchlorates, where our DFT code's match a calculation with all the electrons."}, "notes": ["Sites are numbered by element in the order of the structure's list, and are given only where an element's atoms differ by 0.05 e or more.", "A Bader charge is not an oxidation state: in a salt it's usually smaller, and in an alloy it also counts how the atoms share the space.", "Our own script averages the atoms' charges, and gives any maximum of the density on a bond between two like atoms of a non-metal or metalloid to those atoms.", "Electrons between the atoms, as in an electride, count as an atom's unless the density has a maximum there.", "The remaining notes are on the crystal's structure and ground state.", "r²SCAN puts the magnetic metals Cr, Fe and Co too low in energy beside many of their compounds, so one that has been made can seem unstable, most of all where that element is among its competing phases.", "r²SCAN can give a metal moments that are too large, or that the real one lacks, and can choose the wrong order."], "values": {"mean_charges_e": {"Y": 1.76, "Co": -0.31, "B": -0.57}, "charges_of_unlike_sites_e": {"Co1": -0.34, "Co2": -0.29, "Co3": -0.26, "Co4": -0.35, "B1": -0.62, "B2": -0.57, "B3": -0.54, "B4": -0.56}, "mean_basin_volumes_Å3": {"Y": 14.1, "Co": 12.6, "B": 10.1}}, "structure": {"cell": {"a": 5.586, "b": 6.426, "c": 6.634, "alpha": 85.93, "beta": 88.15, "gamma": 89.11}, "sites": [["Y", "2i", 0.1149, 0.4869, 0.2564], ["Y", "2i", 0.362, 0.9797, 0.2447], ["Co", "2i", 0.1061, 0.889, 0.8801], ["Co", "2i", 0.2038, 0.1712, 0.6202], ["Co", "2i", 0.353, 0.7147, 0.6276], ["Co", "2i", 0.3939, 0.3948, 0.8802], ["B", "2i", 0.0587, 0.886, 0.5704], ["B", "2i", 0.1487, 0.1854, 0.9224], ["B", "2i", 0.3614, 0.6923, 0.93], ["B", "2i", 0.4275, 0.4093, 0.5815]], "relaxed_in": "r²SCAN", "starting_structure": "a guess, made by putting other elements into another crystal's structure, and relaxing or resizing it with learned potentials"}, "ground_state": {"method": "r²SCAN", "program": "our DFT code", "energy_above_hull_meV_per_atom": 45, "magnetic_order": "antiferromagnetic"}, "notes_on_the_results": {"notes": ["The remaining notes are on the crystal's structure and ground state.", "The crystal lies 45 meV per atom above another structure of this formula, a measured one (COD 1511008) in space group I4/mmm."]}, "run_times": {"this_property": ["Our DFT code, r²SCAN single point with Bader charges (40 atoms, 192 k-points, spin-polarised): 5.7 min on 16 vCPUs (Intel Xeon)."]}}